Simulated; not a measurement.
{"formula": "CaAlTeO6", "space_group": "P-31c", "property": "magnetocrystalline anisotropy and orbital moments", "method": {"name": "r²SCAN with spin–orbit coupling, by second variation with a local stand-in for r²SCAN's exchange–correlation kernel in the spins' response", "program": "dft", "known_error": "On 20 ferromagnetic metals in our tests, given their measured structures and orders, it had the measured easy direction for 15 and the anisotropy constant within a factor of two for 10, but another order can reverse its sign."}, "notes": ["These values belong to the calculated collinear order, which may well not be the real one, and another order would have others.", "The finest k-mesh has 2,048 points, with 127 empty bands and a smearing of 0.1 eV.", "The remaining notes are on the crystal's structure and ground state.", "Without a U, r²SCAN can turn an insulating oxide or halide with moments into a metal.", "r²SCAN can give a metal moments that are too large, or that the real one lacks, and can choose the wrong order."], "structure": {"cell": {"a": 5.073, "c": 9.941}, "sites": [["Ca", "2b", 0, 0, 0], ["Al", "2c", "1/3", "2/3", 0.25], ["Te", "2d", "2/3", "1/3", 0.25], ["O", "12i", 0.002, 0.369, 0.1454]], "relaxed_in": "r²SCAN", "starting_structure": "a calculated one from the Alexandria database"}, "values": {"anisotropy_constant_MJ_per_m3": null}, "ground_state": {"method": "r²SCAN", "program": "dft", "energy_above_hull_meV_per_atom": 138, "magnetic_order": "ferromagnetic"}, "notes_on_the_results": {"notes": ["None of the figures below is given as a value, since it is an oxide or a halide that comes out as a metal, which is often false and then spoils the anisotropy.", "Spin–orbit coupling is added to the collinear state by second variation. In r²SCAN the spin moments within atomic spheres are O 0.15 μB. The net spin moment gives μ₀M = 0.11 T.", "The easy axis comes out as c. Spins at right angles to it, along [1 −1 0], cost 0.0009 meV per magnetic atom more, so K = 0.0075 MJ/m³, to within about 0.0034 from the k-points and their smearing.", "Orbital moments within atomic spheres are all under 0.002 μB."]}, "run_times": {"this_property": ["r²SCAN single point with force-theorem magnetic anisotropy, 2 runs (18 atoms, 256 k-points, spin-polarised): 46 s and 1.8 min (2,048-point k-mesh for the non-self-consistent bands) on 16 vCPUs (AMD EPYC).", "pymatgen, Ewald sums of magnetic dipoles: 1 s on 4 vCPUs (Intel Xeon).", "Together these used 41 vCPU-minutes."]}}